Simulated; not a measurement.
{"formula": "Ge2SiAs3", "space_group": "C2/m", "property": "lattice thermal conductivity", "of": {"temperature_K": 300}, "method": {"name": "the phonons' Boltzmann equation with three-phonon, four-phonon and isotope scattering, and wave-like tunnelling between branches, on forces from r²SCAN+rVV10", "program": "The DFT code, phono3py 4.13 and FourPhonon 1.3, with our own scripts for the force constants", "known_error": "In our test of r²SCAN+rVV10 near 300 K on 14 crystals of layers or chains, and none of molecules, it was typically a factor of 1.4 from the measured value, and mostly too high."}, "notes": ["Ge and Si are ordered here on sites with like surroundings, over which a real sample may mix them at random. The conductivity is the ordered model's. Scattering by disorder is left out, so the disordered alloy's may be several times lower, above all where it mixes unlike masses.", "The conductivity is a mean over directions, for the perfect lattice as it is at 0 K, whether or not that survives to this temperature.", "The force constants were fitted to the forces in 118 randomly displaced supercells, with Born charges found by perturbation theory with r²SCAN.", "Across weak bonds the value is the least sure: in three layered crystals, other random supercells moved it by 11 to 24%, and the ratio of the best direction to the worst by up to 37%.", "The strongest bonds set the cubic forces' share, which says little of a loosely held atom.", "The carriers' medians are weighted by the heat that each mode carries, and that of the free path needn't be the product of the other two. These medians follow whichever modes still carry the heat, so more scattering can raise them.", "The carriers' speed along a direction is only its part that way, and the figures that name no direction are of the mean.", "Branches are counted from the lowest at each wavevector.", "The phonons' mesh has 714 wavevectors, and a listed mode's share of the heat is that of all its equivalent wavevectors together. The modes nearest Γ also stand for the longer waves that the mesh misses, so their shares, and those of the lowest frequencies, depend on the mesh.", "The grains' walls are taken to scatter every phonon. The values by axis within one grain include tunnelling.", "An element's sites are numbered in the order in which the structure lists them.", "Wavevectors q are in the reciprocal axes of the conventional cell."], "caution": "The crystal's structure or ground state is in some doubt; see the notes after the results.", "values": {"conductivity_W_per_m_K": 17, "conductivity_by_axis_W_per_m_K": {"a": 5.7, "b": 35, "c": 7.6}, "principal_conductivities_W_per_m_K": [2.3, 14, 35], "isotopically_pure_conductivity_W_per_m_K": 18, "conductivity_in_100_nm_grains_W_per_m_K": 7.5, "conductivity_by_axis_within_one_100_nm_grain_W_per_m_K": {"a": 2.3, "b": 16, "c": 3.1}, "frequency_below_which_heat_is_carried_in_100_nm_grains_cm-1": {"50%": 70, "90%": 124}, "percent_of_heat_by_the_lowest_three_branches_in_100_nm_grains": 44, "lattice_thermal_diffusivity_mm2_per_s": 11, "isochoric_heat_capacity_MJ_per_m3_K": 1.61, "heat_carriers": {"median_free_path_nm": 120, "median_speed_km_per_s": 2.2, "median_lifetime_ps": 47, "percent_of_heat_capacity_that_carries_half_the_heat": 1.9}, "heat_carriers_along_the_best_direction": {"median_speed_km_per_s": 2.0, "median_lifetime_ps": 41, "percent_of_heat_capacity_that_carries_half_the_heat": 2.0}, "heat_carriers_along_the_worst_direction": {"median_speed_km_per_s": 0.81, "median_lifetime_ps": 71, "percent_of_heat_capacity_that_carries_half_the_heat": 0.39}, "frequency_below_which_heat_is_carried_cm-1": {"50%": 52, "90%": 111}, "percent_of_heat_by_frequency_cm-1": {"0 to 20": 7, "20 to 40": 31, "40 to 60": 20, "60 to 80": 17, "80 to 100": 11, "100 to 120": 8, "120 to 140": 4, "over 140": 3}, "percent_of_heat_by_branch": {"1": 14, "2": 22, "3": 25, "4": 10, "5": 5, "6": 3, "7 to 36": 21}, "modes_that_carry_the_most_heat": [{"branch": 3, "at": "q = (0, 1/17, 1/7)", "equivalent_wavevectors": 4, "frequency_cm-1": 33, "speed_km_per_s": 4.8, "lifetime_ps": 190, "percent_of_heat": 3.4}, {"branch": 3, "at": "q = (0, 1/17, 0)", "equivalent_wavevectors": 2, "frequency_cm-1": 28, "speed_km_per_s": 5.1, "lifetime_ps": 230, "percent_of_heat": 2.7}, {"branch": 3, "at": "q = (1/3, 0, 0)", "equivalent_wavevectors": 2, "frequency_cm-1": 26, "speed_km_per_s": 3.9, "lifetime_ps": 210, "percent_of_heat": 1.9}, {"branch": 3, "at": "q = (0, 0, 1/7)", "equivalent_wavevectors": 2, "frequency_cm-1": 23, "speed_km_per_s": 4.6, "lifetime_ps": 210, "percent_of_heat": 1.9}, {"branch": 2, "at": "q = (1/3, 1/17, 0)", "equivalent_wavevectors": 4, "frequency_cm-1": 22, "speed_km_per_s": 2.7, "lifetime_ps": 260, "percent_of_heat": 1.8}, {"branch": 2, "at": "q = (0, 0, 1/7)", "equivalent_wavevectors": 2, "frequency_cm-1": 11, "speed_km_per_s": 2.6, "lifetime_ps": 600, "percent_of_heat": 1.7}, {"branch": 3, "at": "q = (1/3, 1/17, 0)", "equivalent_wavevectors": 4, "frequency_cm-1": 39, "speed_km_per_s": 4.5, "lifetime_ps": 92, "percent_of_heat": 1.7}, {"branch": 3, "at": "q = (1/3, 1/17, −1/7)", "equivalent_wavevectors": 4, "frequency_cm-1": 33, "speed_km_per_s": 4.5, "lifetime_ps": 86, "percent_of_heat": 1.6}], "heat_capacity_weighted_anharmonic_linewidth_percent_of_frequency": 0.39, "cubic_forces_at_classical_thermal_displacements_percent_of_harmonic": 15, "four_phonon_percent_of_heat_carrying_phonons_scattering": 6, "tunnelling_percent_of_conductivity": 0}, "structure": {"cell": {"a": 16.115, "b": 3.741, "c": 9.607, "beta": 104.11}, "sites": [["Ge", "4i", 0.0685, 0, 0.0895], ["Ge", "4i", 0.2598, 0, 0.7049], ["Si", "4i", 0.371, 0, 0.5799], ["As", "4i", 0.0385, 0, 0.3313], ["As", "4i", 0.3406, 0, 0.3256], ["As", "4i", 0.3428, 0, 0.9547]], "relaxed_in": "r²SCAN+rVV10", "starting_structure": "a calculated one, made by putting other elements into a structure from the Materials Project or the Crystallography Open Database and relaxing it with the learned potential PET-OMat"}, "ground_state": {"method": "r²SCAN+rVV10", "program": "dft", "energy_above_hull_meV_per_atom": 4, "magnetic_order": "none"}, "notes_on_the_results": {"notes": ["The direction of the lowest principal value lies 33° from a.", "The conductivity would be 7% higher without four-phonon scattering, and 11% lower in the relaxation-time approximation.", "Our own correction for the longest sound waves, which phono3py's mesh samples poorly, gives 9% of the conductivity.", "By the fitted force constants, the lowest optical mode at Γ is 59 cm⁻¹, with 59% of its kinetic energy on As (25% on As1 and 17% on As2) and 34% on Ge (21% on Ge2 and 13% on Ge1); and the lowest mode of the waves that double the cell, at q = (0, 0, 1/2), is 20 cm⁻¹, with 60% of its kinetic energy on As (32% on As3 and 18% on As1) and 38% on Ge (31% on Ge1). Under 40 cm⁻¹ the fit can be off by tens of cm⁻¹, and can hide a weak instability. A mode can be low because its atoms are heavy, so these shares needn't show which atom is held most loosely.", "A separate calculation of its harmonic spectrum, by frozen waves, found no imaginary mode at its own wavevectors.", "The remaining notes are on the crystal's structure and ground state.", "At its size, the gap in r²SCAN+rVV10 is typically 20 to 40% too narrow, by our tests, and can be under half the real one."]}, "run_times": {"this_property": ["Drawing of randomly displaced supercells: 2 s on 4 vCPUs (AMD EPYC).", "r²SCAN+rVV10 single point, 122 runs: from 7 s (36 atoms, 2×2×2 k-mesh) to 34 s (60 atoms, 18 k-points) on 16 vCPUs (AMD EPYC), summing to 29 min.", "r²SCAN DFPT permittivity and Born charges with their ground state (12 atoms, 96 k-points, 432-point k-mesh for the density and further k-points of its own for the field's response): 2.2 min on 16 vCPUs (AMD EPYC).", "phono3py and FourPhonon, phonon Boltzmann transport with three-phonon scattering and randomly sampled four-phonon processes, after a fit of force constants to given forces (12 atoms, 714 three-phonon q-points): 5.5 min on 16 vCPUs (AMD EPYC).", "Together these used 9.8 vCPU-hours."]}}